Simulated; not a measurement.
{"formula": "ZrTi5Nb2", "space_group": "Fmm2", "property": "plasma frequency and Fermi velocity", "method": {"name": "r²SCAN", "program": "The DFT code and BoltzTraP2 26.3.1", "known_error": "In our tests on 28 metals, its plasma frequencies missed the measured ones by 13% in the median and were mostly too high, most of all in the magnets Fe and FeSn, at 1.7 and 2.6 times the measured."}, "notes": ["BoltzTraP2 interpolated the bands from 124 irreducible k-points. The sums over the Fermi surface are at 300 K, without spin–orbit coupling. The plasma frequency is Drude's, unscreened. All electrons are taken to have one mean free path λ, which isn't calculated. Correlations that make electrons heavier are left out.", "These are the figures of the magnetic order that is given, and can change much with that order."], "caution": "The crystal's structure or ground state is in some doubt; see the notes after the results.", "structure": {"cell": {"a": 6.654, "b": 9.062, "c": 9.727}, "sites": [["Zr", "4a", 0, 0, 0], ["Ti", "4a", 0, 0, 0.4982], ["Ti", "8b", 0.25, 0.25, 0.0419], ["Ti", "8d", 0.2427, 0, 0.749], ["Nb", "8c", 0, 0.2431, 0.2838]], "relaxed_in": "r²SCAN", "starting_structure": "a calculated one from the Alexandria database"}, "values": {"plasma_frequency_eV": 3.07, "rms_fermi_velocity_1e5_m_per_s": 2.63, "resistivity_times_mean_free_path_1e-16_ohm_m2": 14.5, "lowest_plasma_frequency_eV": 2.71, "highest_plasma_frequency_eV": 3.6, "resistivity_times_mean_free_path_along_best_axis_1e-16_ohm_m2": 10.8, "resistivity_times_mean_free_path_along_worst_axis_1e-16_ohm_m2": 18.8}, "ground_state": {"method": "r²SCAN", "program": "dft", "energy_above_hull_meV_per_atom": 88, "magnetic_order": "antiferromagnetic"}, "notes_on_the_results": {"notes": ["The plasma frequency is 3.60 eV along a, 2.81 along b and 2.71 along c, with a root mean square of 3.07. On their own k-mesh, these sums have 0.96 states per eV and atom at the Fermi level.", "The resistivity times λ is 10.8 × 10⁻¹⁶ Ω m² along a, 16.4 along b and 18.8 along c, with a harmonic mean of 14.5.", "The remaining notes are on the crystal's structure and ground state.", "Only some starts reach its moments, and DFT often gives such a metal moments that the real one lacks, so this one's may not be real."]}, "run_times": {"this_property": ["r²SCAN single point with band energies, 3 runs (16 atoms, 360 k-points, spin-polarised): from 63 s (bands at 54 k-points) to 2.8 min (bands at 320 k-points) on 16 vCPUs (AMD EPYC), summing to 5.4 min.", "BoltzTraP2, band interpolation and Boltzmann transport, 2 runs (16 atoms): 4 s (44 bands, 54 irreducible k-points) and 5 s (42 bands, 124 irreducible k-points) on 4 vCPUs (AMD EPYC).", "Together these used 87 vCPU-minutes."]}}